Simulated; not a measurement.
{"formula": "MgNi6Ga6", "space_group": "Immm", "property": "Bader charges", "method": {"name": "r²SCAN, with Bader's analysis of the density", "program": "our DFT code", "known_error": "In our tests on over 100 crystals, our DFT code's and VASP's mean charges of an element differed by 0.01 e in the median, and by about 0.3 e at most, in perchlorates, where our DFT code's match a calculation with all the electrons."}, "notes": ["Sites are numbered by element in the order of the structure's list, and are given only where an element's atoms differ by 0.05 e or more.", "A Bader charge is not an oxidation state: in a salt it's usually smaller, and in an alloy it also counts how the atoms share the space.", "Our own script averages the atoms' charges, and gives any maximum of the density on a bond between two like atoms of a non-metal or metalloid to those atoms.", "Electrons between the atoms, as in an electride, count as an atom's unless the density has a maximum there."], "caution": "The crystal's structure or ground state is in some doubt; see the notes after the results.", "structure": {"cell": {"a": 4.944, "b": 8.029, "c": 8.542}, "sites": [["Mg", "2a", 0, 0, 0], ["Ni", "4h", 0, 0.2583, 0.5], ["Ni", "8k", 0.25, 0.25, 0.25], ["Ga", "4g", 0, 0.3339, 0], ["Ga", "4i", 0, 0, 0.3411], ["Ga", "4j", 0.5, 0, 0.1772]], "relaxed_in": "r²SCAN", "starting_structure": "a calculated one from the Alexandria database"}, "values": {"mean_charges_e": {"Mg": 1.64, "Ni": -0.39, "Ga": 0.12}, "charges_of_unlike_sites_e": {"Ga1": 0.07, "Ga2": 0.22, "Ga3": 0.06}, "mean_basin_volumes_Å3": {"Mg": 5.8, "Ni": 12.7, "Ga": 14.6}}, "ground_state": {"method": "r²SCAN", "program": "our DFT code", "energy_above_hull_meV_per_atom": 37, "magnetic_order": "ferromagnetic", "kind_of_order_is_decided_in_this_method": false}, "notes_on_the_results": {"notes": ["The remaining notes are on the crystal's structure and ground state.", "The magnetic order is undecided, since the lowest states are too close to rank with confidence. DFT often gives a metal weak moments that the real one lacks, so this one's may not be real."]}, "run_times": {"this_property": ["Our DFT code, r²SCAN single point with Bader charges (13 atoms, 540 k-points, spin-polarised): 67 s on 16 vCPUs (AMD EPYC)."]}}